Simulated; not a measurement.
{"formula": "CsNaPdBi2", "space_group": "Cmcm", "property": "electric field gradients and quadrupole couplings", "method": {"name": "r²SCAN+rVV10", "program": "dft", "known_error": "In our tests on 74 crystals, 83 quadrupole couplings of various elements lay typically 10% from the measured ones, and within 25% four times in five, though small ones can be far off."}, "notes": ["The gradients are for atoms at rest. Vzz is the tensor's principal value of largest size. A coupling is the size of eQVzz/h, for the isotope's tabulated quadrupole moment Q (Stone, IAEA, INDC(NDS)-0833, 2021, and for Bi arXiv:2503.19488). The gradients are calculated with harder PAW data than usual, which can change the gradients at elements other than Bi by about a tenth.", "Spin–orbit coupling is left out, which can move the gradients at and beside Bi. In our tests it moved some heavy elements' by next to nothing, and Bi's in Bi₂Se₃ by over half.", "The remaining notes are on the crystal's structure and ground state.", "Without spin–orbit coupling, the gap in r²SCAN+rVV10 of a compound of Pb, Bi or Po can be far wider than the real one, as it is in PbTe and Bi₂Te₃."], "caution": "Some of these results are doubtful; see the notes after them.", "structure": {"cell": {"a": 7.521, "b": 13.812, "c": 6.354}, "sites": [["Cs", "4c", 0, 0.3936, 0.25], ["Na", "4c", 0, 0.819, 0.25], ["Pd", "4a", 0, 0, 0], ["Bi", "8g", 0.1965, 0.1221, 0.25]], "relaxed_in": "r²SCAN+rVV10", "starting_structure": "a calculated one, made by putting other elements into a structure from the Materials Project or the Crystallography Open Database and relaxing it with the learned potential PET-OMat"}, "values": {"sites": {"Cs": {"Vzz_1e21_V_per_m2": -3.45, "asymmetry": 0.82, "isotope": "133Cs", "quadrupole_coupling_size_MHz": 0.286, "highest_NQR_line_MHz": 0.057}, "Na": {"Vzz_1e21_V_per_m2": 0.81, "asymmetry": 0.16, "isotope": "23Na", "quadrupole_coupling_size_MHz": 2.03, "highest_NQR_line_MHz": 1.02}, "Pd": {"Vzz_1e21_V_per_m2": null}, "Bi": {"Vzz_1e21_V_per_m2": 53.8, "asymmetry": 0.14, "Vzz_axis": "at 70° to its shortest bond (to Pd)", "isotope": "209Bi", "quadrupole_coupling_size_MHz": 549, "highest_NQR_line_MHz": 91.4}}}, "ground_state": {"method": "r²SCAN+rVV10", "program": "dft", "energy_above_hull_meV_per_atom": 15, "magnetic_order": "none"}, "notes_on_the_results": {"notes": ["In 10²¹ V/m², Vzz comes out as +2.96 (asymmetry 0.77) at Pd. That isn't given as a value, since it's what is left of large parts that cancel, on which our codes have disagreed.", "Among the atoms of Bi, Vzz lies along 2 different directions.", "By Löwdin's projections, Bi's p orbital along the axis of Vzz holds 0.97 electrons, and the two across it 1.28 each on average. These counts move charge from anions to cations, so they compare only between sites with like neighbours, and to about 0.03 electron. In our tests such counts followed large changes of a gradient, but not always those of about 10%.", "Where the asymmetry is near 1, Vzz's sign and axis say little."]}, "run_times": {"this_property": ["r²SCAN+rVV10 single point with electric field gradients (10 atoms, 120 k-points, 800 eV cutoff): 2.2 min on 4 vCPUs (Intel Xeon).", "r²SCAN+rVV10 single point (10 atoms, 120 k-points): 53 s on 4 vCPUs (Intel Xeon).", "Together these used 12 vCPU-minutes."]}}